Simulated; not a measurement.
{"subject": "cubic BN with C on 3.12% of the N sites (2.7×10²¹ cm⁻³)", "series": ["Dopants on 3.12% of the N sites of cubic BN (2.7×10²¹ cm⁻³)", "C on N in cubic BN"], "host": {"name": "cubic BN", "space_group": "F-43m", "conventional_vectors_ang": {"a": [3.61, 0.0, 0.0], "b": [0.0, 3.61, 0.0], "c": [0.0, 0.0, 3.61]}, "about": "Its lattice was relaxed beforehand in our DFT code, with r²SCAN.", "conduction_edge_at": "X", "valence_edge_at": "Γ"}, "cell": {"about": "One neutral dopant in a periodic cell with the undoped lattice, so the dopants form an ordered array, all of them substitutional, with no pairs, clusters or compensating defects. It doesn't show whether so much can be dissolved, or how much of it would be active in a real sample. In particular, one neutral dopant can't form a negative DX centre by taking another's electron.", "formula": "B32N31C", "nearest_dopants_apart_ang": 7.2, "vectors_ang": [[7.219, 0.0, 0.0], [0.0, 7.219, 0.0], [0.0, 0.0, 7.219]]}, "structure": {"method": "r²SCAN in VASP 6.6.1 (our patched build), on a k-mesh of 4×4×4, shifted off Γ, with our own optimiser. PBEsol first relaxed 6 starts with no symmetry in a cell of 64 atoms: the dopant on its site, with its neighbours moved out or in, with a bond broken in either of two ways, and shaken. r²SCAN then relaxed the lowest few there, each with the symmetry that it nearly had, and the best once more with no symmetry and a bond stretched. A form with less symmetry is taken only if it's lower by about 0.03 eV. In r²SCAN, a dopant whose valence differs from the replaced atom's began with a moment, and unless one is given lost it, or was lower without it. A hybrid's own relaxation, which wasn't run, might trap a carrier that this leaves free.", "site": "N site, beside 4 B", "point_group": "-43m", "keeps_the_site's_symmetry": true, "dopant's_move_ang": 0.0, "bonds_ang": ["B 1.569", "B 1.569", "B 1.569", "B 1.569"], "the_replaced_atom's_bonds_ang": ["B 1.563", "B 1.563", "B 1.563", "B 1.563"], "atoms_near_the_dopant_ang": ["C 0.000 0.000 0.000", "B -0.906 0.906 0.906", "B -0.906 -0.906 -0.906", "B 0.906 0.906 -0.906", "B 0.906 -0.906 0.906", "N 0.001 1.816 1.816", "N -0.001 1.816 -1.816", "N -0.001 -1.816 1.816", "N 0.001 -1.816 -1.816", "N 1.816 0.001 1.816", "N 1.816 -0.001 -1.816", "N 1.816 1.816 0.001", "N 1.816 -1.816 -0.001", "N -1.816 -0.001 1.816", "N -1.816 0.001 -1.816", "N -1.816 1.816 -0.001", "N -1.816 -1.816 0.001", "B -0.902 0.902 -2.705", "B -0.902 2.705 -0.902", "B -0.902 -2.705 0.902", "B -0.902 -0.902 2.705", "B 0.902 0.902 2.705", "B 0.902 2.705 0.902", "B 0.902 -2.705 -0.902", "B 0.902 -0.902 -2.705", "B 2.705 0.902 0.902", "B 2.705 -0.902 -0.902", "B -2.705 0.902 -0.902", "B -2.705 -0.902 0.902"], "other_forms": [{"energy_over_it_eV": -0.01, "site": "N site, beside 4 B", "point_group": "3m", "keeps_the_site's_symmetry": false, "dopant's_move_ang": 0.08, "bonds_ang": ["B 1.557", "B 1.557", "B 1.557", "B 1.719"], "moment_bohr_magnetons": 1.0}], "notes": ["Another site or form lies close, and the other methods might prefer it."]}, "lattice_strain": {"method": "r²SCAN in VASP 6.6.1 (our patched build): the doped cell's stress, less the undoped cell's and corrected for the plane waves' cutoff and the forces left on its atoms, over the host's stiffness. This is the strain that would free the cell, to first order, averaged over the dopant's orientations. It includes the free carriers' own effect. The bands below are at the undoped lattice, and the gap's further change is the undoped host's under this strain, in r²SCAN.", "known_error": "Against measured lattices, for 17 dopants in Si, Ge, diamond, GaAs, GaSb and two oxides, the median error in the strain over the dopants' density was 0.25 Å³, or 9%, with every sign right, which passed our check. In those oxides, Nb's in SrTiO₃ was 1% too large, and Sn's in In₂O₃ 37% too small. It has no layered host.", "mean_linear_strain_percent": 0.168, "linear_strain_over_the_dopants'_density_ang3": 0.63, "gap's_further_change_eV": -0.007}, "bands": {"method": "Each method is a self-consistent run in VASP 6.6.1 (our patched build) on the structure above, with a Gaussian smearing of 0.08 eV and no spin–orbit coupling. Our own script unfolds its orbitals by projecting them on the host's Bloch states. A doped cell's band edge is where most of the weight of the host's edge state has gone, so the dopant's own states may lie in the gap beyond it. Where the dopant splits degenerate states, an edge or valley is the mean of those that fold onto one k-point of the cell. Changes are from the same cell with no dopant, and an edge's own shift is against the mean potential at the cores of the host's atoms beyond the dopant's neighbours. A share on an atom is that of the weight within all the atoms' spheres. Carriers count as free where over half of their orbital (or 35%, if that gives a whole number of them) lies on the host's few states nearest the edge, or nearly all on its nearest dozen, and the edge itself holds some. Two filled orbitals that share one such state evenly count as one. The plane waves reach 430 eV, with the PAW files B_GW, C_GW and N_GW. The undoped host's Fermi surface for that many carriers comes from fine k-meshes of its primitive cell, in the same method, at 0 K, and gives the rigid bands' values. The unfolded band's shift and slope at 4 pairs of k-points then give the values with the dopant, and those with the same carriers in a uniform background in its place. Those points lie away from the array's Bragg planes, on HSE06's surface for the nearest of 0.5, 1, 2 or 3 carriers in the cell. An ordered array also slows an orbital just by mixing in the host's states that it folds nearby, as a random alloy wouldn't. So the slope is divided by that which the same mixture of up to 14 of the nearest would have in the rigid bands. The Fermi level and the edges keep the array's repulsion between those states, except among nearly level ones, whose mean is taken. The optical mass is ne²/ε₀ωp², with ωp unscreened, so a measured plasma edge lies lower by about √ε∞. It has no enhancement by phonons. None of these functionals has the carriers' dynamical screening, which narrows a real doped crystal's gap, and only the hybrid has part of their exchange.", "known_error": "The masses missed our check against measured plasma energies: for 10 pairs of host and dopant, HSE06's median error was 32%, and the meta-GGAs' 19 to 34%. In HSE06, Mo in In₂O₃ got no mass, and counts as a miss. P in Ge was within 1%, Sn in In₂O₃ about 10% too light, C in GaAs 45% too heavy, and Nb in SrTiO₃ 65% too light. Two labs' masses for Al in ZnO themselves differ by a factor of 1.8. The rise of the absorption edge, or of the Fermi level over the valence edge, missed our check: for 10 donors in oxides and GaN, HSE06's was always above the measured one, by a median of 0.24 eV, or 82%, and the meta-GGAs' by 0.23 to 0.29 eV. It had the right order in 39 of the 41 pairs of one lab's samples that differ by over 0.05 eV. The gap's narrowing by carriers missed our check: for Si in β-Ga₂O₃ and Zn in GaAs, HSE06 gave only about 12% of that inferred from measurements, and the meta-GGAs about 5%. In our tests on F in ZnO and Al in Si, a cutoff of 620 eV with finer grids moved the meta-GGAs' change of gap, Fermi level and mass by at most 1%. For Al in 54 atoms of Si, a finer k-mesh moved HSE06's by 3%, 1% and under 1%. The array's shape matters. For 147 dopants in two shapes of cell, scaled to one concentration, r²SCAN's change of gap differed by a median of 0.012 eV (28% of it), and for one in ten by over 0.04 eV, or more than its own size. Between two shapes of cell, for 120 donors and acceptors in r²SCAN, the dopant's effect on the Fermi level differed by a median of 0.006 eV (2% of its depth), and for one in ten by over 0.04 eV (9%). Its effect on the mass differed by under 4% of the mass for nine in ten.", "HSE06, a screened hybrid": {"k_mesh": "3×3×3, through Γ", "spin": "It was run without spin.", "outcome": "Each dopant gives 1 free hole to the host's valence band, or 2.7×10²¹ cm⁻³.", "undoped_gap_eV": 5.785, "gap_change_eV": -0.342, "conduction_edge": {"shift_eV": 0.119, "weight_kept_percent": 99, "on_the_dopant_percent": 0.9, "split_between": [{"shift_eV": 0.083, "weight_percent": 67}, {"shift_eV": 0.193, "weight_percent": 33}]}, "valence_edge": {"shift_eV": 0.461, "weight_kept_percent": 83, "on_the_dopant_percent": 12.0, "split_between": [{"shift_eV": -0.994, "weight_percent": 16}, {"shift_eV": 0.461, "weight_percent": 83}]}, "free_holes": {"with_the_dopant": {"fermi_level_below_the_valence_edge_eV": 0.275, "fermi_level_below_the_conduction_edge_eV": 5.718, "optical_mass_in_electron_masses": 0.743, "unscreened_plasma_energy_eV": 2.22}, "undoped_in_a_uniform_background": {"gap_change_eV": -0.022, "fermi_level_below_the_valence_edge_eV": 0.348, "optical_mass_in_electron_masses": 0.688, "unscreened_plasma_energy_eV": 2.31}, "undoped_with_rigid_bands": {"fermi_level_below_the_valence_edge_eV": 0.33, "optical_mass_in_electron_masses": 0.702, "unscreened_plasma_energy_eV": 2.29, "states_at_the_fermi_level_per_eV_cm3": 1.2e+22}}, "band_at_the_fermi_surface": {"slope_over_the_undoped_band's": 0.94, "at_each_pair_of_k_points": [1.02, 0.96, 0.92, 0.92], "with_only_the_seven_nearest_put_down_to_the_array": 0.87, "with_the_array's_own_slowing": 0.79, "weight_kept_percent": 70, "on_the_dopant_percent": 14.0, "mostly_in_its_shell": "p", "on_the_replaced_atom_when_undoped_percent": 2.6}, "notes": ["The mass with the dopant is rough, and may change much with the cell, since the band keeps only 70% of its weight at the sampled k-points."]}, "r²SCAN, a meta-GGA": {"k_mesh": "6×6×6, shifted off Γ", "spin": "It was run without spin.", "outcome": "Each dopant gives 1 free hole to the host's valence band, or 2.7×10²¹ cm⁻³.", "undoped_gap_eV": 4.99, "gap_change_eV": -0.243, "conduction_edge": {"shift_eV": 0.117, "weight_kept_percent": 99, "on_the_dopant_percent": 0.9, "split_between": [{"shift_eV": 0.083, "weight_percent": 67}, {"shift_eV": 0.187, "weight_percent": 33}]}, "valence_edge": {"shift_eV": 0.36, "weight_kept_percent": 85, "on_the_dopant_percent": 11.0, "split_between": [{"shift_eV": -0.984, "weight_percent": 15}, {"shift_eV": 0.36, "weight_percent": 85}]}, "free_holes": {"with_the_dopant": {"fermi_level_below_the_valence_edge_eV": 0.259, "fermi_level_below_the_conduction_edge_eV": 5.006, "optical_mass_in_electron_masses": 0.777, "unscreened_plasma_energy_eV": 2.17}, "undoped_in_a_uniform_background": {"gap_change_eV": 0.053, "fermi_level_below_the_valence_edge_eV": 0.319, "optical_mass_in_electron_masses": 0.724, "unscreened_plasma_energy_eV": 2.25}, "undoped_with_rigid_bands": {"fermi_level_below_the_valence_edge_eV": 0.32, "optical_mass_in_electron_masses": 0.721, "unscreened_plasma_energy_eV": 2.25, "states_at_the_fermi_level_per_eV_cm3": 1.3e+22}, "rigid_bands'_change_with_spin_orbit_coupling": {"fermi_level's_depth_eV": 0.007, "optical_mass_percent": 1}}, "band_at_the_fermi_surface": {"slope_over_the_undoped_band's": 0.93, "at_each_pair_of_k_points": [0.98, 0.94, 0.91, 0.91], "with_only_the_seven_nearest_put_down_to_the_array": 0.86, "with_the_array's_own_slowing": 0.79, "weight_kept_percent": 72, "on_the_dopant_percent": 14.0, "mostly_in_its_shell": "p", "on_the_replaced_atom_when_undoped_percent": 2.6}}, "TASK, a meta-GGA made for band gaps": {"k_mesh": "6×6×6, shifted off Γ", "spin": "It was run without spin.", "outcome": "Each dopant gives 1 free hole to the host's valence band, or 2.7×10²¹ cm⁻³.", "undoped_gap_eV": 5.444, "gap_change_eV": -0.264, "conduction_edge": {"shift_eV": 0.117, "weight_kept_percent": 99, "on_the_dopant_percent": 0.9, "split_between": [{"shift_eV": 0.08, "weight_percent": 67}, {"shift_eV": 0.191, "weight_percent": 33}]}, "valence_edge": {"shift_eV": 0.38, "weight_kept_percent": 84, "on_the_dopant_percent": 11.0, "split_between": [{"shift_eV": -1.02, "weight_percent": 15}, {"shift_eV": 0.38, "weight_percent": 84}]}, "free_holes": {"with_the_dopant": {"fermi_level_below_the_valence_edge_eV": 0.265, "fermi_level_below_the_conduction_edge_eV": 5.446, "optical_mass_in_electron_masses": 0.738, "unscreened_plasma_energy_eV": 2.23}, "undoped_in_a_uniform_background": {"gap_change_eV": 0.058, "fermi_level_below_the_valence_edge_eV": 0.327, "optical_mass_in_electron_masses": 0.692, "unscreened_plasma_energy_eV": 2.3}, "undoped_with_rigid_bands": {"fermi_level_below_the_valence_edge_eV": 0.329, "optical_mass_in_electron_masses": 0.689, "unscreened_plasma_energy_eV": 2.31, "states_at_the_fermi_level_per_eV_cm3": 1.2e+22}}, "band_at_the_fermi_surface": {"slope_over_the_undoped_band's": 0.93, "at_each_pair_of_k_points": [0.98, 0.95, 0.91, 0.92], "with_only_the_seven_nearest_put_down_to_the_array": 0.86, "with_the_array's_own_slowing": 0.79, "weight_kept_percent": 71, "on_the_dopant_percent": 14.0, "mostly_in_its_shell": "p", "on_the_replaced_atom_when_undoped_percent": 2.7}}, "LAK, a meta-GGA made for gaps and bonding": {"k_mesh": "6×6×6, shifted off Γ", "spin": "It was run without spin.", "outcome": "Each dopant gives 1 free hole to the host's valence band, or 2.7×10²¹ cm⁻³.", "undoped_gap_eV": 5.528, "gap_change_eV": -0.255, "conduction_edge": {"shift_eV": 0.114, "weight_kept_percent": 99, "on_the_dopant_percent": 0.8, "split_between": [{"shift_eV": 0.079, "weight_percent": 67}, {"shift_eV": 0.185, "weight_percent": 33}]}, "valence_edge": {"shift_eV": 0.368, "weight_kept_percent": 85, "on_the_dopant_percent": 11.0, "split_between": [{"shift_eV": -1.002, "weight_percent": 15}, {"shift_eV": 0.368, "weight_percent": 85}]}, "free_holes": {"with_the_dopant": {"fermi_level_below_the_valence_edge_eV": 0.264, "fermi_level_below_the_conduction_edge_eV": 5.537, "optical_mass_in_electron_masses": 0.769, "unscreened_plasma_energy_eV": 2.18}, "undoped_in_a_uniform_background": {"gap_change_eV": 0.054, "fermi_level_below_the_valence_edge_eV": 0.326, "optical_mass_in_electron_masses": 0.716, "unscreened_plasma_energy_eV": 2.26}, "undoped_with_rigid_bands": {"fermi_level_below_the_valence_edge_eV": 0.327, "optical_mass_in_electron_masses": 0.713, "unscreened_plasma_energy_eV": 2.27, "states_at_the_fermi_level_per_eV_cm3": 1.2e+22}}, "band_at_the_fermi_surface": {"slope_over_the_undoped_band's": 0.93, "at_each_pair_of_k_points": [0.98, 0.94, 0.91, 0.91], "with_only_the_seven_nearest_put_down_to_the_array": 0.86, "with_the_array's_own_slowing": 0.79, "weight_kept_percent": 71, "on_the_dopant_percent": 14.0, "mostly_in_its_shell": "p", "on_the_replaced_atom_when_undoped_percent": 2.6}}, "agreement": "The methods agree on the number of free carriers. At the undoped lattice the gap narrows in HSE06, r²SCAN, TASK and LAK. Against the rigid bands', the optical mass changes by no more than 8% in HSE06, r²SCAN, TASK and LAK."}, "run_times": ["PBEsol relaxation of a doped cell in VASP, 6 runs (64 atoms): 79 to 193 s each on 8 vCPUs (AMD EPYC, Intel Xeon).", "r²SCAN relaxation of a doped cell in VASP (64 atoms): 198 s on 8 vCPUs (AMD EPYC).", "r²SCAN relaxation of a doped cell in VASP (64 atoms): 1,877 s on 32 vCPUs (AMD EPYC).", "r²SCAN relaxation of a doped cell in VASP (64 atoms): 103 s on 16 vCPUs (AMD EPYC).", "r²SCAN bands of the doped cell in VASP (64 atoms): 132 s on 16 vCPUs (AMD EPYC).", "r²SCAN stress of the doped cell in VASP (64 atoms): 285 s on 8 vCPUs (AMD EPYC).", "r²SCAN stress of the undoped cell in VASP (64 atoms): 207 s on 16 vCPUs (AMD EPYC).", "r²SCAN bands of the undoped cell in VASP (64 atoms): 149 s on 16 vCPUs (AMD EPYC).", "r²SCAN bands of the undoped cell with carriers in a uniform background in VASP (64 atoms): 220 s on 16 vCPUs (AMD EPYC).", "TASK bands of the doped cell in VASP (64 atoms): 199 s on 16 vCPUs (AMD EPYC).", "TASK bands of the undoped cell in VASP (64 atoms): 167 s on 16 vCPUs (Intel Xeon).", "TASK bands of the undoped cell with carriers in a uniform background in VASP (64 atoms): 167 s on 16 vCPUs (Intel Xeon).", "LAK bands of the doped cell in VASP (64 atoms): 214 s on 16 vCPUs (AMD EPYC).", "LAK bands of the undoped cell in VASP (64 atoms): 149 s on 16 vCPUs (AMD EPYC).", "LAK bands of the undoped cell with carriers in a uniform background in VASP (64 atoms): 204 s on 16 vCPUs (AMD EPYC).", "HSE06 bands of the doped cell in VASP (64 atoms): 1,518 s on 32 vCPUs (Intel Xeon).", "HSE06 bands of the undoped cell in VASP (64 atoms): 1,611 s on 32 vCPUs (AMD EPYC).", "HSE06 bands of the undoped cell with carriers in a uniform background in VASP (64 atoms): 2,093 s on 32 vCPUs (AMD EPYC)."]}